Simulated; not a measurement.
{"material": "amorphous Si₅₀P₂₀Ti₁₆B₁₄ oxide", "family": "silicate glasses and oxynitrides", "design": {"base": "Si", "second": "P", "second_percent": 20, "third": "Ti", "third_percent": 16, "fourth": "B", "fourth_percent": 14, "nitrogen": 0}, "nominal_atomic_percent": {"B": 4.62, "O": 67.0, "P": 6.6, "Si": 16.5, "Ti": 5.28}, "method": "One cell of this glass, which learned potentials quenched from the melt and DFT then relaxed. One cell's values scatter about the glass's. Springs kept the hot anions from pairing. So fast a quench leaves more disorder than a real glass has, and the composition may really crystallise or unmix. VASP then calculated the cells in r²SCAN+rVV10 at one k-point, without spin. A cell counts as relaxed if no force is over 0.15 eV/Å. A learned potential proposes how the ions follow a strain or a field, and directions in which it slides are pinned. That can leave one cell's modulus a fifth too high. The moduli are Voigt's averages, an upper bound. Neighbours are counted within 1.32 times the cation's usual distance to its three nearest anions, and their means are over the cations. The mean bond length averages each kind of bond's median. The formation energy is from the elements' crystals and molecules, whose runs had their own cutoff and k-meshes, with no correction. The electrons' responses are plain r²SCAN's. The spectrum is of independent electrons on a finer mesh, with the empty bands raised by HSE06's shift. Tauc's line is fitted where α is 30,000 to 200,000 per cm, and no gap is given where it ends well below the cells' lowest transitions. The index is at 633 nm, from ε∞ in a finite field, with that spectrum's dispersion.", "check_against_measurements": {"summary": "Against measurements on dense films and bulk glasses of oxides and oxynitrides, this method's mean error, and its root-mean-square error in a change, were: density 1% low and 5% (45 cases); Young's modulus 18% low and 21% (29 cases); index 1% high and 3% (34 cases); dielectric constant κ 3% low and 37% (76 cases); Tauc gap 13% low and 23% (31 cases, and 1 with no value). Over amorphous materials of all sorts, they were 1% high and 2% for 50 bond lengths, and 1% high and 13% for 53 coordination numbers. No formation energy or thermal conductivity was compared.", "properties": {"density": {"bar": "met", "least_change_taken_as_resolved": "12%"}, "Young's modulus": {"bar": "missed, with an error in a change of 21% (23% among films), against a bar of 11% and 64% for predicting no change", "least_change_taken_as_resolved": "26%"}, "refractive index": {"bar": "missed, with an error in a change of 4.1% among films, against a bar of 3.5% and 19% for predicting no change", "least_change_taken_as_resolved": "7%"}, "dielectric constant κ": {"bar": "missed, with an error in a change of 37% (45% among films), against a bar of 15% and 90% for predicting no change", "least_change_taken_as_resolved": "57%"}, "Tauc gap": {"bar": "missed, with an error in a change of 23%, against a bar of 9% and 39% for predicting no change", "least_change_taken_as_resolved": "26%"}, "mean bond length": {"bar": "missed, with an error in a change of 2.7% among films, against a bar of 2% and 22% for predicting no change", "least_change_taken_as_resolved": "4%"}, "mean coordination number": {"bar": "missed, with an error in a change of 13% (15% among films), against a bar of 10% and 69% for predicting no change", "least_change_taken_as_resolved": "17%"}}}, "atoms_in_the_cell": {"B": 5, "O": 69, "P": 7, "Si": 17, "Ti": 5}, "density_g_per_cm3": 2.342, "youngs_modulus_gpa": 59.286, "mean_coordination": 4.0, "mean_bond_length_angstrom": 1.62, "formation_energy_ev_per_atom": -2.798, "static_dielectric_constant": 5.103, "refractive_index": 1.574, "bulk_modulus_gpa": 32.356, "shear_modulus_gpa": 24.814, "electronic_dielectric_constant": 2.43, "hse06_gap_between_levels_at_gamma_ev": 4.901, "failures": [], "structure_from_the_learned_potential": {"cubic_cell_side_angstrom": 11.357, "positions_angstrom": {"B": [[8.287, 2.543, 8.315], [4.992, 2.572, 4.032], [9.054, 1.214, 0.177], [7.112, 1.411, 10.041], [0.713, 7.836, 11.257]], "O": [[7.904, 10.65, 3.05], [3.353, 1.355, 10.156], [1.07, 8.938, 10.52], [2.403, 10.457, 8.313], [8.762, 5.893, 1.522], [9.107, 0.912, 4.984], [3.382, 5.263, 7.645], [2.804, 3.715, 9.417], [6.732, 8.411, 5.57], [8.974, 10.621, 7.064], [10.978, 2.323, 4.014], [11.357, 4.536, 5.281], [0.933, 0.107, 0.829], [0.429, 0.433, 9.621], [6.84, 0.6, 6.271], [4.511, 1.596, 4.807], [1.894, 5.509, 3.716], [0.407, 8.851, 7.708], [1.61, 7.364, 0.855], [10.779, 7.03, 2.589], [2.09, 2.948, 2.922], [7.487, 4.566, 10.981], [8.486, 8.14, 3.696], [10.044, 9.896, 9.372], [5.761, 3.617, 4.51], [4.716, 10.055, 9.097], [10.127, 4.763, 10.887], [5.988, 8.456, 2.405], [0.082, 0.077, 5.064], [10.871, 7.254, 11.219], [5.653, 10.45, 4.367], [6.323, 0.379, 10.371], [10.309, 1.659, 0.163], [2.955, 7.843, 7.393], [1.054, 4.533, 7.73], [3.591, 6.565, 5.227], [3.03, 7.628, 3.04], [6.473, 6.045, 4.549], [5.424, 6.666, 6.998], [8.074, 1.88, 10.913], [10.177, 0.329, 2.848], [4.297, 9.965, 6.614], [2.921, 9.664, 1.281], [7.903, 6.172, 6.702], [1.875, 6.097, 9.579], [6.643, 6.841, 0.394], [0.98, 6.793, 6.199], [4.233, 7.542, 0.682], [10.231, 5.893, 7.366], [8.544, 6.146, 9.164], [1.582, 10.574, 3.221], [3.377, 3.222, 0.526], [7.376, 9.737, 8.986], [9.023, 8.104, 7.709], [6.048, 9.322, 11.233], [3.195, 0.837, 1.812], [1.741, 9.279, 5.513], [8.721, 0.022, 0.833], [4.296, 0.739, 7.55], [4.717, 2.706, 2.689], [7.127, 1.966, 8.801], [4.321, 5.488, 3.145], [11.273, 4.458, 2.107], [10.88, 9.084, 4.195], [8.838, 3.664, 8.809], [8.921, 1.941, 7.278], [6.546, 4.78, 2.157], [9.813, 9.421, 1.868], [1.234, 2.542, 10.968]], "P": [[9.101, 10.733, 2.166], [2.751, 2.612, 10.568], [8.937, 6.59, 7.759], [2.218, 4.997, 8.69], [3.159, 6.278, 3.779], [10.457, 0.973, 4.278], [3.849, 10.684, 7.925]], "Si": [[8.802, 4.702, 10.038], [3.295, 2.431, 1.998], [9.962, 8.252, 3.137], [8.404, 0.643, 6.462], [0.241, 5.411, 6.565], [6.622, 6.878, 5.919], [8.865, 9.635, 8.355], [0.404, 1.127, 11.04], [3.837, 6.624, 6.862], [5.834, 4.944, 3.578], [5.75, 8.081, 0.853], [0.78, 10.02, 4.48], [1.508, 8.24, 6.748], [7.33, 5.502, 0.943], [6.116, 10.208, 9.901], [2.923, 8.068, 1.418], [2.152, 10.986, 1.768]], "Ti": [[5.149, 0.155, 5.768], [10.498, 5.871, 1.077], [6.835, 9.168, 3.847], [0.687, 3.965, 3.557], [0.599, 9.992, 9.163]]}}, "structure_relaxed_by_dft": {"cubic_cell_side_angstrom": 11.404, "positions_angstrom": {"B": [[8.281, 2.554, 8.361], [5.024, 2.582, 4.032], [9.089, 1.189, 0.19], [7.139, 1.403, 10.081], [0.747, 7.842, 11.273]], "O": [[7.97, 10.684, 3.154], [3.396, 1.446, 10.148], [1.087, 8.961, 10.543], [2.447, 10.475, 8.335], [8.828, 5.897, 1.544], [9.193, 0.91, 5.049], [3.368, 5.322, 7.7], [2.732, 3.803, 9.504], [6.827, 8.456, 5.613], [9.056, 10.658, 7.129], [11.034, 2.328, 4.048], [11.402, 4.568, 5.309], [0.96, 0.051, 0.776], [0.443, 0.417, 9.613], [6.903, 0.524, 6.274], [4.599, 1.578, 4.808], [1.901, 5.53, 3.737], [0.39, 8.92, 7.713], [1.653, 7.396, 0.835], [10.849, 7.102, 2.534], [2.081, 2.965, 2.955], [7.523, 4.603, 11.044], [8.518, 8.136, 3.663], [10.107, 9.913, 9.446], [5.786, 3.641, 4.501], [4.773, 10.113, 9.09], [10.163, 4.76, 10.94], [6.033, 8.51, 2.403], [0.112, 0.071, 5.065], [10.959, 7.233, 11.231], [5.654, 10.434, 4.368], [6.359, 0.365, 10.429], [10.364, 1.573, 0.155], [2.932, 7.892, 7.41], [1.035, 4.609, 7.776], [3.567, 6.598, 5.255], [3.037, 7.647, 3.052], [6.47, 6.09, 4.601], [5.413, 6.734, 7.019], [8.143, 1.858, 10.919], [10.221, 0.338, 2.89], [4.331, 9.974, 6.623], [2.967, 9.689, 1.298], [7.898, 6.221, 6.785], [1.862, 6.192, 9.601], [6.728, 6.902, 0.406], [0.953, 6.844, 6.218], [4.281, 7.545, 0.714], [10.242, 5.937, 7.363], [8.613, 6.17, 9.215], [1.543, 10.579, 3.184], [3.328, 3.243, 0.54], [7.437, 9.792, 9.043], [9.061, 8.136, 7.773], [6.043, 9.344, 11.252], [3.165, 0.846, 1.823], [1.732, 9.311, 5.502], [8.696, 0.07, 0.936], [4.308, 0.716, 7.532], [4.701, 2.725, 2.695], [7.12, 1.976, 8.847], [4.33, 5.521, 3.189], [11.314, 4.486, 2.141], [10.893, 9.127, 4.201], [8.831, 3.683, 8.85], [8.925, 1.929, 7.338], [6.571, 4.86, 2.181], [9.836, 9.492, 1.878], [1.227, 2.505, 10.997]], "P": [[9.131, 10.794, 2.23], [2.735, 2.653, 10.607], [8.967, 6.627, 7.806], [2.194, 5.073, 8.734], [3.158, 6.305, 3.804], [10.522, 0.979, 4.314], [3.88, 10.706, 7.924]], "Si": [[8.834, 4.717, 10.084], [3.273, 2.444, 2.013], [9.999, 8.291, 3.115], [8.464, 0.617, 6.51], [0.222, 5.46, 6.59], [6.64, 6.928, 5.968], [8.927, 9.669, 8.418], [0.411, 1.08, 11.053], [3.824, 6.674, 6.889], [5.854, 4.994, 3.604], [5.792, 8.117, 0.853], [0.766, 10.048, 4.469], [1.491, 8.293, 6.753], [7.383, 5.548, 0.961], [6.15, 10.248, 9.933], [2.96, 8.087, 1.428], [2.162, 11.004, 1.753]], "Ti": [[5.204, 0.118, 5.764], [10.56, 5.878, 1.071], [6.88, 9.183, 3.868], [0.684, 3.989, 3.594], [0.613, 10.016, 9.191]]}}, "run_times": ["melt and quench on the learned potential PET-MAD-S 1.6 (with VASP's single points, to correct its pressure), 6 runs (97 to 103 atoms): 5,817 to 14,635 s each on 4 vCPUs (AMD EPYC).", "r²SCAN+rVV10 relaxation in VASP, 6 runs (97 to 103 atoms): 268 to 4,377 s each on 16 vCPUs (AMD EPYC, Intel Xeon).", "r²SCAN response to a field in VASP, 4 runs (97 to 103 atoms): 906 to 2,804 s each on 16 vCPUs (AMD EPYC, Intel Xeon).", "r²SCAN response to a field in VASP (again, by damped steps, as the Born charges had missed their sum rule), 2 runs (103 atoms): 2,741 to 3,158 s each on 16 vCPUs (AMD EPYC).", "r²SCAN+rVV10 force constants in VASP, 4 runs (97 to 103 atoms): 552 to 4,215 s each on 16 vCPUs (AMD EPYC, Intel Xeon).", "r²SCAN+rVV10 elastic constants in VASP, 6 runs (97 to 103 atoms): 818 to 1,370 s each on 16 vCPUs (AMD EPYC, Intel Xeon).", "HSE06 levels in VASP, 4 runs (97 to 103 atoms): 169 to 237 s each on 16 vCPUs (AMD EPYC, Intel Xeon).", "r²SCAN optical spectrum in VASP, 4 runs (97 to 103 atoms): 699 to 851 s each on 16 vCPUs (AMD EPYC)."]}